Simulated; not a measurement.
{"formula": "SrYIn", "space_group": "Pnma", "property": "Bader charges", "method": {"name": "r²SCAN, with Bader's analysis of the density", "program": "our DFT code", "known_error": "In our tests on over 100 crystals, our DFT code's and VASP's mean charges of an element differed by 0.01 e in the median, and by about 0.3 e at most, in perchlorates, where our DFT code's match a calculation with all the electrons."}, "notes": ["A Bader charge is not an oxidation state: in a salt it's usually smaller, and in an alloy it also counts how the atoms share the space.", "Our own script averages the atoms' charges, and gives any maximum of the density on a bond between two like atoms of a non-metal or metalloid to those atoms.", "The remaining notes are on the crystal's structure and ground state.", "In an intermetallic compound, boride, carbide or silicide of a transition metal, the gap in r²SCAN can be too wide as well as too narrow."], "values": {"mean_charges_e": {"Sr": 1.27, "Y": 1.35, "In": -2.62}, "mean_basin_volumes_Å3": {"Sr": 23.5, "Y": 22.7, "In": 56.9}}, "structure": {"cell": {"a": 8.504, "b": 5.242, "c": 9.249}, "sites": [["Sr", "4c", 0.0173, 0.25, 0.1825], ["Y", "4c", 0.1496, 0.25, 0.5774], ["In", "4c", 0.2807, 0.25, 0.8981]], "relaxed_in": "r²SCAN", "starting_structure": "a calculated one from the Alexandria database"}, "ground_state": {"method": "r²SCAN", "program": "our DFT code", "energy_above_hull_meV_per_atom": 27, "magnetic_order": "none"}, "run_times": {"this_property": ["Our DFT code, r²SCAN single point with Bader charges (12 atoms, 90 k-points): 23 s on 4 vCPUs (AMD EPYC)."]}}